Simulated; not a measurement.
{"formula": "Ca2HoTaO6", "space_group": "P2_1/c", "property": "relaxed structure and formation energy", "method": {"name": "r²SCAN", "program": "our DFT code", "known_error": "On compounds of trivalent lanthanides with 4f in the core in our tests, it missed measured volumes by 1.5% and five formation enthalpies by 0.1 eV per atom on average. Its competing phases and elements may have used one too. Put on one zero, their energies agreed within 0.13 meV per atom in nine of ten, but about one magnetic run in fifty ended in another state."}, "notes": ["A learned potential took the relaxation's first steps, and DFT finished it. No distortion of lower symmetry was looked for, except any that an order of spins or orbitals brings, so the crystal may be unstable against one.", "The values with spin–orbit coupling rest on a further run, with no atom moved. All the others leave it out. In our tests on six compounds, our DFT code and VASP differed by 0.01 eV per atom on average in the coupling's effect on the formation energy.", "The hull is built from a list of measured and predicted phases of these elements, in the same method. Most of those were relaxed by a learned potential and then loosely by DFT, which in a few left the potential's cell as it was.", "A label such as O1 counts that element's sites, in the structure's order.", "Ho is calculated as trivalent, with its 4f electrons held in the core, so their moment and levels are left out. Its PAW file is pslibrary's, regenerated with an added f projector that was set by agreement with VASP.", "Holding 4f in the core leaves false steps in formation energy from one lanthanide to the next. In our tests against measurement, and relative to La₂O₃, the sesquioxides in plain r²SCAN are bound too weakly by 0.4 eV for each Pr, 0.25 for Nd and 0.1 for Sm, and too strongly by up to 0.1 for Tb to Er and 0.2 for Tm. Gd's and Lu's, with 4f in the valence, are 0.15 and 0.2 too weak on that scale. The steps are smaller in alloys. The energy above the hull mostly cancels these steps. A frozen 4f shell overstates the lanthanides' contraction. In our r²SCAN tests against measured cells, insulators' volumes were typically 2% too large with Pr or Nd and 1 to 2% too small with Dy to Tm, against 0.5% too large with Y, La or Lu.", "The gap in r²SCAN is usually too narrow, but the 4f levels that are left out, above all Pr's and Tb's, can really lie inside a wide gap, and make the real one narrower still.", "Its values with spin–orbit coupling are our DFT code's without it, plus the changes that VASP finds in r²SCAN, since our DFT code can't add it with our PAW files that hold 4f electrons in the core."], "caution": "Some of these results are doubtful; see the notes after them.", "structure": {"cell": {"a": 5.575, "b": 5.8, "c": 9.77, "beta": 124.72}, "sites": [["Ca", "4e", 0.2617, 0.0538, 0.7469], ["Ho", "2a", 0, 0, 0], ["Ta", "2d", 0.5, 0, 0.5], ["O", "4e", 0.1541, 0.0468, 0.2659], ["O", "4e", 0.2649, 0.6847, 0.0544], ["O", "4e", 0.3849, 0.2145, 0.0646]], "relaxed_in": "r²SCAN", "before_relaxation": {"source": "a calculated one from the Materials Project", "space_group": "P2_1/c", "cell": {"a": 5.645, "b": 5.811, "c": 9.852, "beta": 124.56}, "sites": [["Ca", "4e", 0.2647, 0.0513, 0.7544], ["Ho", "2a", 0, 0, 0], ["Ta", "2d", 0.5, 0, 0.5], ["O", "4e", 0.1574, 0.0397, 0.2653], ["O", "4e", 0.2685, 0.6824, 0.0582], ["O", "4e", 0.3807, 0.2071, 0.055]]}}, "values": {"formation_energy_eV_per_atom": -3.494, "energy_above_hull_meV_per_atom": 0, "band_gap_eV": 4.61, "gap_is_direct": false, "least_direct_gap_eV": 4.66, "density_g_per_cm3": 6.68, "volume_Å3_per_atom": 12.98, "magnetic_order_without_4f_moments": "none", "formation_energy_with_spin_orbit_eV_per_atom": -3.482, "band_gap_with_spin_orbit_eV": 4.53, "least_direct_gap_with_spin_orbit_eV": 4.55, "dimensions_of_bonding": 3, "is_polar": false, "nearest_neighbours_Å": {"Ta–O": 1.98, "Ho–O": 2.22, "Ca–O": 2.32}, "neighbours": {"Ca": "8 O at 2.32 to 2.92 Å [1 more O at 3.38 Å]", "Ho": "6 O (2 at 2.22 and 4 at 2.24 Å) [HoO₆ octahedron, angles 86 to 94°]", "Ta": "6 O (2 at 1.98 and 4 at 2.00 Å) [TaO₆ octahedron]", "O1": "1 Ta at 2.00 Å, 1 Ho at 2.24 Å and 2 Ca at 2.32 and 2.43 Å", "O2": "1 Ta at 1.98 Å, 1 Ho at 2.22 Å and 3 Ca (1 at 2.34, 1 at 2.68 and 1 at 2.83 Å)", "O3": "1 Ta at 2.00 Å, 1 Ho at 2.24 Å and 3 Ca (1 at 2.36, 1 at 2.62 and 1 at 2.92 Å)"}, "shortest_distances_of_other_pairs_Å": {"Ca–Ho": 3.26, "Ca–Ta": 3.29, "Ca–Ca": 3.91}, "lowest_mixture_of_other_formulas": [{"formula": "Ca4Ta2O9", "space_group": "P2_1/c", "share_of_atoms": 0.75, "formation_energy_eV_per_atom": -3.342, "structure_is_from": "the Materials Project"}, {"formula": "Ho2O3", "space_group": "Ia-3", "share_of_atoms": 0.25, "formation_energy_eV_per_atom": -3.946, "structure_is_from": "the Materials Project"}], "energy_above_that_mixture_meV_per_atom": -1}, "notes_on_the_results": {"notes": ["Through its 8 O, Ca shares faces with 1 Ho and 1 Ta, edges with 4 Ca, 2 Ho and 2 Ta, and corners with 6 Ca, 1 Ho and 1 Ta. Through its 6 O, Ho shares faces with 2 Ca, edges with 4 Ca, and corners with 2 Ca and 6 Ta. Through its 6 O, Ta shares faces with 2 Ca, edges with 4 Ca, and corners with 2 Ca and 6 Ho.", "The formation energy is relative to fcc Ca, hcp Ho (taken without spin, though weak 5d moments would lower that metal by about 20 meV per atom in r²SCAN with 4f frozen), bcc Ta and O₂ molecules.", "Learned potentials relaxed some other structures of this formula and put them higher, and DFT didn't calculate them, so one may still be lower. The nearest is in space group Pc, and is estimated to lie about 20 meV per atom higher.", "The relaxed crystal is itself among the listed phases, one from the Materials Project, and the Materials Project or the COD lists a sample in its space group.", "No moments survive from a start with parallel spins.", "The band gap is indirect, from the zone-boundary point k = (0.5, 0, 0) to Γ. The least direct gap lies at Γ. Here k is in the reciprocal axes of the conventional cell.", "In VASP's r²SCAN, the gap with spin–orbit coupling is 4.54 eV, against 4.62 eV without it."]}, "run_times": {"relaxation_and_ground_state": ["The learned potential PET-OMat, first guess at the structure, which DFT may not use (20 atoms): 8 s on 4 vCPUs (AMD EPYC).", "Our DFT code, r²SCAN single point, 2 runs (20 atoms): 27 s (36 k-points, spin-polarised) and 41 s (150 k-points) on 4 vCPUs (Intel Xeon).", "Our DFT code, r²SCAN relaxation (20 atoms, 36 k-points, 5 steps): 21 s on 4 vCPUs (Intel Xeon 6975P-C).", "Our DFT code, r²SCAN single point with band energies, 2 runs (20 atoms, 36 k-points): 24 s (bands at 35 k-points) and 61 s (bands at 97 k-points) on 4 vCPUs (Intel Xeon)."]}}